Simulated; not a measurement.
{"formula": "Hf2Ni2InBi", "space_group": "I-42d", "property": "effective masses", "method": {"name": "r²SCAN without spin–orbit coupling or phonons, as the bare bands' conductivity masses, averaged over each edge's carriers at 300 K", "program": "The DFT code and BoltzTraP2 26.3.1", "known_error": "We have no test on the edges of a gap that may lie between d levels, whose masses depend strongly on the functional."}, "notes": ["A carrier's mass is the harmonic mean over directions.", "The distance to the next band is the least at one k-point, among the states within 0.1 eV of the edge.", "Spin–orbit coupling on its heavy atoms can change the masses markedly.", "Spin–orbit coupling splits a degenerate valence top, and can make the holes' density-of-states mass lighter.", "The remaining notes are on the crystal's structure and ground state.", "Without spin–orbit coupling, the gap in r²SCAN of a compound of Pb, Bi or Po can be far wider than the real one, as it is in PbTe and Bi₂Te₃."], "structure": {"cell": {"a": 6.136, "c": 12.3}, "sites": [["Hf", "8c", 0, 0, 0.2438], ["Ni", "8d", 0.2511, 0.25, 0.125], ["In", "4a", 0, 0, 0], ["Bi", "4b", 0, 0, 0.5]], "relaxed_in": "r²SCAN", "starting_structure": "a calculated one from the Open Quantum Materials Database"}, "values": {"electron_mass_mₑ": 0.56, "electron_masses_by_direction_mₑ": {"in the ab plane": 0.52, "along c": 0.66}, "electron_density_of_states_mass_mₑ": 1.1, "effective_density_of_conduction_states_at_300_K_per_cm3": 3e+19, "conduction_bottom_at": "Γ", "distance_to_the_next_conduction_band_eV": 0.0, "hole_mass_mₑ": 0.74, "hole_masses_by_direction_mₑ": {"in the ab plane": 0.74, "along c": 0.75}, "hole_density_of_states_mass_mₑ": 2.4, "effective_density_of_valence_states_at_300_K_per_cm3": 9.1e+19, "valence_top_at": "Γ", "distance_to_the_next_valence_band_eV": 0.0}, "ground_state": {"method": "r²SCAN", "program": "dft", "energy_above_hull_meV_per_atom": 0, "magnetic_order": "none"}, "notes_on_the_results": {"notes": ["Two bands meet at the valence top, to within 5 meV."]}, "run_times": {"this_property": ["r²SCAN single point with band energies (12 atoms, 5×5×5 k-mesh, bands at 30 k-points): 30 s on 4 vCPUs (AMD EPYC).", "r²SCAN single point with band energies, 5 runs (12 atoms, 5×5×5 k-mesh): from 27 s (bands at 157 k-points) to 60 s (bands at 320 k-points) on 16 vCPUs (AMD EPYC), summing to 3.3 min.", "BoltzTraP2, band interpolation and Boltzmann transport (12 atoms, 7 bands, 653 irreducible k-points): 15 s on 4 vCPUs (AMD EPYC).", "Together these used 55 vCPU-minutes."]}}